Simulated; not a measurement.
{"formula": "SrAu4In4", "space_group": "P4_2/nmc", "property": "Mössbauer parameters", "of": {"nucleus": "197Au"}, "method": {"name": "r²SCAN", "program": "dft", "known_error": "Those of linear gold(I) were 11 to 38% too small, and those of square-planar gold(III) up to 1.9 mm/s off, most of all where the measured one is near zero."}, "notes": ["Spin–orbit coupling is left out, which can move the gradients at and beside Au and In. In our tests it moved some heavy elements' by next to nothing, and Bi's in Bi₂Se₃ by over half.", "The line was fitted to shifts from −1.47 to +2.45 mm/s, so one outside that range may be further off."], "structure": {"origin_choice": 2, "cell": {"a": 6.906, "c": 9.133}, "sites": [["Sr", "2a", 0.75, 0.25, 0.75], ["Au", "8g", 0.25, 0.0462, 0.5721], ["In", "8g", 0.25, 0.0097, 0.874]], "relaxed_in": "r²SCAN", "starting_structure": "a calculated one from the Alexandria database"}, "values": {"sites": {"Au": {"isomer_shift_mm_per_s": null, "quadrupole_splitting_mm_per_s": -1.37, "Vzz_1e21_V_per_m2": -12.7, "asymmetry": 0.32, "Vzz_axis": "at 43° to its shortest bond (to In)"}}}, "ground_state": {"method": "r²SCAN", "program": "dft", "energy_above_hull_meV_per_atom": 59, "magnetic_order": "none"}, "notes_on_the_results": {"notes": ["The parameters are for atoms at rest. Velocities are for the γ ray of 77.3 keV. The splitting has the sign of eQVzz, for the ground level's tabulated quadrupole moment Q of +547 mb (Stone, IAEA, INDC(NDS)-0833, 2021).", "At Au the isomer shift comes out as +3.79 mm/s.", "By Löwdin's projections in the DFT code, Au's d orbitals hold 9.66 electrons, and dxy + dx²−y² − (dxz + dyz)/2 − dz² is +0.05, with z along the axis of Vzz. These counts move charge from anions to cations, so they compare only between sites with like neighbours, and to about 0.03 electron. A positive imbalance makes Vzz more positive, but uneven p orbitals, which aren't counted, often outweigh it.", "The isomer shift is against a source in Pt, from the density at the nucleus by a straight line that is fitted to the measured shifts of 12 sites. It misses those by nearly a fifth of their range, so the shift isn't given as a value."]}, "run_times": {"this_property": ["r²SCAN single point with electric field gradients (18 atoms, 567 k-points): 2.8 min on 4 vCPUs (Intel Xeon).", "r²SCAN single point with electric field gradients on a coarser k-mesh as a check (18 atoms, 200 k-points): 98 s on 4 vCPUs (Intel Xeon).", "r²SCAN single point (18 atoms, 200 k-points): 33 s on 16 vCPUs (Intel Xeon).", "Together these used 26 vCPU-minutes."]}}